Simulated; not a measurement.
{"material": "amorphous GeO₂", "defect": "As in place of Ge", "method": "These results are calculated by density functional theory, in the hybrid HSE06 unless a key names another functional. The film is modelled by 6 periodic cells, with no surface, which were chosen from 11 for a low energy and a wide gap. First the learned potential PET-MAD-S 1.6 quenched them from the melt at about 60 K/ps, with springs to keep hot anions from pairing. r²SCAN then aged each by keeping whichever of over 100 local disturbances lowered it, and r²SCAN+rVV10 relaxed it to zero stress. Plain r²SCAN then relaxed its atoms once more. Each site is a random Ge atom of a cell. The film only relaxes about the defect, and isn't melted or annealed with it, so an impurity that was there during growth may be bonded otherwise. Our plane-wave PAW DFT code relaxed each charge at fixed volume and spin, first in r²SCAN (500 eV) from distorted starts and from the neighbouring charges' structures, and then in HSE06 (450 eV) from the best of those, at the k-point (¼, ¼, ¼), with Γ too for the band edges. Spin–orbit coupling and zero-point motion are left out. Charged cells have Kumagai and Oba's correction, and vertical levels that of Gake et al., both in our own code, with the film's dielectric constants from perturbation theory in r²SCAN, at Γ in one to three of its cells.", "known_error": "In our tests, mostly on vacancies, H and main-group guests in oxides and nitrides, a site's thermodynamic level in HSE06 moved by 0.05 eV in VASP at the same structures (root mean square), by 0.2 in a cell four times as large, and by 0.2 with 60% more starts, which moved a mean of six sites by 0.1. Most hardly moved, and a few by 1 eV or more. Those starts moved HSE06's vertical levels by 0.4 eV, and formation energies in both HSE06 and r²SCAN by 0.2, apart from two sites in Si₃N₄. Where we compared them, HSE06's gaps of such cells lay from about 1.5 eV under measured ones (SiO₂ and AlN) to about 1 over (Nb₂O₅), so whether a level near an edge is in a real film's gap isn't settled.", "check_against_measurements": "In HSE06, eleven vertical levels in amorphous oxides were 0.9 eV from measured absorption, photoemission and detrapping energies (root mean square), which misses our bar of 0.6, though an absorption also has the attraction that these leave out. The error in a change was 1.2 eV, against 2.1 for predicting none. HSE06's thermodynamic levels in two silicate glasses failed against redox potentials in melts: under 80% of pairs were in order, and changes were worse than predicting none. A melt compensates each charge and these cells don't, and the errors follow the defect's charge, by about 1 eV for each unit.", "definitions": "A level is the Fermi level at which two relaxed charges are equal in energy, whatever barrier lies between them. A vertical level keeps the atoms of its first charge, and has no attraction between electron and hole. Each method's edges are its own highest filled and lowest empty levels of the same cell with nothing added. They can be tail states, and they and the film's own traps can lie on the miscoordinated atoms that a fast quench leaves. U is the level at which a charge gains an electron less that at which it loses one. It is given only at sites where every carrier is on or beside the defect, and the spin on the As changes in both steps with no bond between anions made or broken, so its mean needn't be the difference of the mean levels. A carrier counts as spread if under about half of it lies in a sphere of 15 atoms' volume. So small a cell can't hold a shallow, hydrogen-like state. A state with no unpaired electron is spin-restricted. Each method has its own state of each charge, which is the lowest that it found, except that one with a spread carrier has to be 0.7 eV lower to count, and one with a carrier trapped elsewhere 0.5 eV. Charges that weren't tried can be lower, as the film itself can trap further carriers. A bond is any contact within 0.45 Å of the covalent radii's sum that no third atom bridges at over 80°. Formation energies have the Fermi level at the method's own valence edge, and exchange atoms with black As and Ge. They leave out what the glass itself gained, where undoing the defect shows a gain. If the As held all the change, its formal valence would be the charge plus 4. An atom's spin or share is that in its Voronoi cell.", "charges_tried": ["+1", "0", "−1"], "site": "3 of 6", "place_angstrom": [7.87, 9.61, 2.32], "bonds_of_the_Ge_that_was_there_in_r2scan": "O at 1.73, O at 1.73, O at 1.74, O at 1.75 Å", "the_host_cells_atoms_by_number_of_bonds_in_r2scan": {"Ge": {"4": 36}, "O": {"2": 72}}, "structure_before_relaxing_made_from_the_r2scan_host": {"lattice_angstrom": [[11.871, 0.337, -0.143], [0.337, 11.503, -0.163], [-0.143, -0.163, 11.832]], "positions_angstrom": {"Ge1": [6.49, 5.72, 2.57], "Ge2": [10.63, 5.95, 10.09], "Ge3": [8.64, 4.11, 6.23], "Ge4": [8.66, 0.97, 2.35], "Ge5": [1.53, 6.76, 9.7], "Ge6": [4.38, 7.47, 6.93], "Ge7": [0.75, 2.35, 8.6], "Ge8": [7.07, 1.89, 9.2], "Ge9": [2.0, 2.02, 1.75], "Ge10": [11.28, 3.76, 1.53], "Ge11": [10.43, 9.79, 6.23], "Ge12": [10.94, 9.11, 3.03], "Ge13": [4.74, 0.14, 9.96], "Ge14": [5.95, 2.52, 6.36], "Ge15": [2.96, 2.74, 10.77], "Ge16": [10.2, 1.43, 7.1], "Ge17": [10.35, 2.69, 4.35], "Ge18": [2.46, -0.08, 8.07], "Ge19": [8.98, 5.79, 0.71], "Ge20": [9.36, 3.16, 10.89], "Ge21": [9.09, 7.11, 7.65], "Ge22": [11.99, 11.28, 1.02], "Ge23": [6.32, 7.17, 9.45], "Ge24": [1.17, 9.81, 10.39], "Ge25": [5.7, 9.36, 11.66], "Ge26": [5.48, 4.32, 10.56], "Ge27": [6.53, 2.87, 1.51], "Ge28": [1.08, 4.96, 7.02], "Ge29": [4.41, 2.28, 3.77], "Ge30": [5.75, 7.99, 4.33], "Ge31": [1.73, 9.08, 6.42], "Ge32": [0.99, 6.77, 4.46], "Ge33": [3.48, 6.62, 2.73], "Ge34": [3.84, 4.47, 5.81], "Ge35": [3.2, 8.12, 0.17], "O36": [11.49, 7.48, 3.33], "O37": [11.06, 1.67, 5.58], "O38": [2.1, 1.61, 7.77], "O39": [6.76, 9.13, 3.55], "O40": [5.52, 8.43, 6.01], "O41": [2.46, 7.19, 1.43], "O42": [9.08, 2.77, 7.31], "O43": [4.82, 8.44, 0.72], "O44": [2.28, 10.72, 6.39], "O45": [10.09, 0.27, 1.73], "O46": [4.38, 3.99, 4.21], "O47": [9.88, 4.24, 5.01], "O48": [7.93, 7.46, 8.9], "O49": [0.08, 3.75, 7.76], "O50": [7.67, 6.58, 1.54], "O51": [3.05, 7.05, 10.5], "O52": [8.33, 4.36, -0.11], "O53": [6.54, 6.42, 4.16], "O54": [0.44, 5.8, 10.69], "O55": [4.79, 3.66, 7.03], "O56": [0.74, 8.33, 9.57], "O57": [7.11, 3.57, 5.57], "O58": [8.68, 1.9, 9.9], "O59": [10.59, 2.71, 0.29], "O60": [4.82, 10.84, 11.33], "O61": [4.43, 10.92, 8.32], "O62": [7.86, 1.84, 1.06], "O63": [2.23, 5.81, 3.68], "O64": [4.19, 7.98, 3.56], "O65": [1.06, 0.57, 1.58], "O66": [0.29, 6.03, 5.89], "O67": [5.19, 6.67, 8.23], "O68": [9.32, 8.48, 6.59], "O69": [6.66, 1.46, 7.54], "O70": [6.44, 0.49, 10.02], "O71": [2.78, 1.84, 3.31], "O72": [0.3, 9.51, 2.17], "O73": [10.33, 5.21, 1.71], "O74": [7.35, 9.62, 0.65], "O75": [1.84, 11.0, 9.33], "O76": [2.95, 8.32, 7.47], "O77": [11.46, 2.91, 3.05], "O78": [10.56, 6.72, 8.52], "O79": [6.13, 5.95, 10.69], "O80": [3.72, 4.3, 10.41], "O81": [9.85, 11.31, 6.92], "O82": [3.98, 1.7, 9.82], "O83": [1.92, 5.91, 8.23], "O84": [11.67, 10.81, 11.13], "O85": [1.7, 8.34, 4.85], "O86": [10.59, 10.02, 4.5], "O87": [3.21, 2.17, 0.51], "O88": [3.9, 6.21, 5.83], "O89": [6.46, 3.53, 9.34], "O90": [1.13, 3.53, 1.41], "O91": [9.57, 6.65, 11.31], "O92": [7.99, 11.25, 2.85], "O93": [11.98, 9.39, 6.93], "O94": [5.69, 3.48, 0.15], "O95": [11.3, 1.53, 8.46], "O96": [8.88, 1.99, 3.73], "O97": [5.07, 1.51, 5.2], "O98": [4.82, 5.72, 2.0], "O99": [5.89, 8.75, 10.04], "O100": [9.41, 8.8, 2.23], "O101": [2.19, 4.01, 6.08], "O102": [1.3, 2.78, 10.2], "O103": [5.44, 1.89, 2.43], "O104": [2.25, 9.48, 11.74], "O105": [10.28, 4.25, 9.87], "O106": [7.13, 4.12, 2.59], "O107": [8.41, 5.7, 6.88], "As108": [7.87, 9.61, 2.32]}}, "gap_in_hse06_ev": 5.15, "gap_in_r2scan_ev": 3.84, "levels": [{"charges": "+1/0", "above_valence_edge_in_hse06_ev": 3.88, "below_conduction_edge_in_hse06_ev": 1.27, "above_valence_edge_in_r2scan_ev": 2.82}, {"charges": "0/−1", "above_valence_edge_in_hse06_ev": 3.49, "below_conduction_edge_in_hse06_ev": 1.66, "above_valence_edge_in_r2scan_ev": 2.59}, {"charges": "+1/−1", "above_valence_edge_in_hse06_ev": 3.68, "below_conduction_edge_in_hse06_ev": 1.47, "above_valence_edge_in_r2scan_ev": 2.71}], "vertical_levels": [{"from_charge": "0", "to_charge": "+1", "above_valence_edge_in_hse06_ev": 1.33, "below_conduction_edge_in_hse06_ev": 3.82}, {"from_charge": "0", "to_charge": "−1", "above_valence_edge_in_hse06_ev": 5.31, "below_conduction_edge_in_hse06_ev": -0.16, "notes_on_hse06": ["Here it lies within the conduction band."]}, {"from_charge": "−1", "to_charge": "0", "above_valence_edge_in_hse06_ev": 0.77, "below_conduction_edge_in_hse06_ev": 4.38}], "u_by_charge_in_hse06_ev": {"0": -0.39}, "states_in_hse06": [{"charge": "+1", "unpaired_electrons": 0, "lowest_of_the_charges_tried_at_fermi_levels": "below 3.68 eV", "formation_energy_in_r2scan_ev": -0.35, "correction_included_in_hse06_ev": 0.32, "bonds_of_the_added_As": "O at 1.67, O at 1.67, O at 1.68, O at 1.68 Å", "unpaired_electrons_tried_in_either_method": [0], "starts": {"HSE06": 1, "r²SCAN": 8}, "largest_force_ev_per_angstrom": 0.021, "relaxed_positions_of_atoms_that_moved_over_0.15_angstrom": {"O45": [9.95, 0.12, 1.56], "O88": [4.07, 6.22, 5.79], "O99": [6.06, 8.75, 10.12], "O100": [9.31, 8.84, 2.34]}}, {"charge": "0", "unpaired_electrons": 1, "carriers": "on or beside the defect", "formation_energy_in_r2scan_ev": 2.47, "bonds_of_the_added_As": "O at 1.72, O at 1.74, O at 1.86, O at 1.87 Å", "atoms_with_most_spin": [{"atom": "As108", "spin": 0.36}, {"atom": "O39", "spin": 0.27, "from_the_added_atom_angstrom": 1.9, "bonds": "Ge at 1.74, As at 1.86 Å"}, {"atom": "O74", "spin": 0.25, "from_the_added_atom_angstrom": 1.9, "bonds": "Ge at 1.73, As at 1.87 Å"}], "unpaired_electrons_tried_in_either_method": [1], "starts": {"HSE06": 1, "r²SCAN": 17}, "largest_force_ev_per_angstrom": 0.008, "relaxed_positions_of_atoms_that_moved_over_0.15_angstrom": {"Ge4": [8.58, 0.81, 2.29], "Ge17": [10.26, 2.5, 4.28], "Ge25": [5.85, 9.38, 11.53], "Ge30": [5.98, 8.02, 4.53], "Ge33": [3.61, 6.81, 2.84], "O39": [7.21, 9.14, 4.06], "O40": [5.63, 8.35, 6.2], "O41": [2.62, 7.45, 1.57], "O43": [4.98, 8.49, 0.65], "O45": [9.99, 0.25, 1.53], "O47": [9.82, 4.09, 4.84], "O48": [7.93, 7.14, 8.9], "O63": [2.33, 5.95, 3.69], "O64": [4.45, 8.12, 3.65], "O67": [5.09, 6.59, 8.31], "O74": [7.54, 9.7, 0.46], "O77": [11.31, 2.66, 2.94], "O92": [7.84, 11.08, 2.68], "O96": [8.82, 1.67, 3.78], "O98": [4.88, 5.82, 2.11], "O107": [8.62, 5.74, 6.67], "As108": [7.74, 9.4, 2.29]}}, {"charge": "−1", "unpaired_electrons": 0, "carriers": "on or beside the defect", "lowest_of_the_charges_tried_at_fermi_levels": "above 3.68 eV", "formation_energy_in_r2scan_ev": 5.06, "correction_included_in_hse06_ev": 0.16, "bonds_of_the_added_As": "O at 1.74, O at 1.78, O at 1.80 Å", "other_minima": [{"uncorrected_energy_over_this_in_hse06_ev": 0.22, "unpaired_electrons": 0}], "unpaired_electrons_tried_in_either_method": [0, 2], "starts": {"HSE06": 2, "r²SCAN": 20}, "largest_force_ev_per_angstrom": 0.025, "relaxed_positions_of_atoms_that_moved_over_0.15_angstrom": {"Ge1": [6.59, 5.85, 2.65], "Ge2": [10.45, 5.99, 10.0], "Ge3": [8.67, 3.91, 6.13], "Ge5": [1.41, 6.8, 9.8], "Ge6": [4.43, 7.67, 7.1], "Ge7": [0.72, 2.23, 8.48], "Ge9": [1.91, 1.87, 1.74], "Ge10": [11.42, 3.96, 1.39], "Ge11": [10.34, 9.57, 5.82], "Ge12": [10.88, 8.61, 2.62], "Ge13": [4.75, 0.01, 9.78], "Ge15": [2.86, 2.49, 10.77], "Ge16": [10.3, 1.25, 6.78], "Ge17": [10.57, 2.79, 4.17], "Ge19": [9.16, 6.36, 0.82], "Ge20": [9.24, 3.36, 11.09], "Ge21": [8.99, 6.98, 7.45], "Ge22": [11.84, 11.2, 0.96], "Ge23": [6.39, 7.24, 9.61], "Ge25": [5.78, 9.36, 11.79], "Ge26": [5.34, 4.26, 10.67], "Ge27": [6.58, 3.03, 1.65], "Ge30": [5.92, 8.13, 4.5], "Ge31": [1.65, 9.09, 6.26], "Ge33": [3.62, 6.77, 2.9], "Ge34": [3.98, 4.52, 5.97], "O36": [11.67, 7.17, 3.21], "O37": [11.23, 1.67, 5.34], "O39": [6.94, 9.3, 3.75], "O40": [5.61, 8.56, 6.17], "O41": [2.52, 7.36, 1.68], "O42": [9.19, 2.56, 7.13], "O45": [9.82, 0.0, 1.42], "O46": [4.4, 3.99, 4.36], "O48": [7.65, 7.38, 8.46], "O50": [7.54, 6.69, 1.48], "O51": [2.86, 6.94, 10.74], "O52": [8.42, 4.64, 0.16], "O53": [6.7, 6.58, 4.24], "O54": [0.22, 5.91, 10.69], "O55": [4.91, 3.6, 7.12], "O57": [7.15, 3.32, 5.51], "O58": [8.61, 2.05, 10.09], "O59": [10.54, 2.81, 0.4], "O60": [4.71, 10.41, 10.89], "O61": [4.49, 10.94, 8.05], "O63": [2.49, 5.86, 3.91], "O64": [4.34, 8.12, 3.73], "O65": [0.75, 0.56, 1.89], "O67": [4.91, 7.54, 8.74], "O68": [9.24, 8.3, 6.34], "O72": [0.17, 9.33, 1.94], "O73": [10.7, 5.52, 1.28], "O74": [6.88, 10.29, 1.17], "O75": [2.01, 10.97, 9.27], "O76": [2.82, 8.32, 7.3], "O77": [11.7, 3.4, 3.05], "O78": [10.44, 6.68, 8.38], "O79": [5.95, 5.87, 10.59], "O80": [3.58, 4.08, 10.53], "O81": [9.87, 11.19, 6.39], "O82": [3.95, 1.55, 9.8], "O83": [1.86, 5.92, 8.37], "O84": [11.77, 10.97, 11.04], "O85": [1.68, 8.36, 4.7], "O86": [10.4, 9.55, 4.08], "O87": [3.05, 1.71, 0.42], "O88": [4.32, 6.21, 6.15], "O89": [6.31, 3.42, 9.5], "O90": [1.25, 3.41, 1.18], "O91": [9.27, 6.78, 10.98], "O92": [7.93, 11.52, 3.14], "O93": [11.87, 9.31, 6.65], "O94": [5.62, 3.64, 0.37], "O95": [11.38, 1.32, 8.16], "O96": [9.23, 2.05, 3.4], "O98": [4.88, 5.82, 2.19], "O99": [6.8, 8.54, 10.67], "O100": [9.68, 7.98, 1.59], "O101": [2.33, 4.11, 6.25], "O102": [1.23, 2.56, 10.12], "O103": [5.44, 2.02, 2.53], "O106": [7.16, 4.22, 2.78], "O107": [8.4, 5.46, 6.85], "As108": [6.4, 10.73, 2.85]}}]}